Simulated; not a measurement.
{"formula": "Ca2ZnRhO6", "space_group": "P2_1/c", "property": "band gap and magnetic moments under pressure", "method": {"name": "r²SCAN, from cells of slightly less and more volume with the shape and atoms relaxed, at 0 K", "program": "dft", "known_error": "In our tests of r²SCAN on nine mostly stiff crystals without moments, the gap's dE/d ln V was on average 1.0 eV from the measured one and its dE/dP 7 meV per GPa, though a soft crystal's error per GPa can be many times that, and those tests say nothing of a magnet's slopes."}, "notes": ["The remaining notes are on the crystal's structure and ground state.", "r²SCAN can choose the wrong magnetic order, or give one to a crystal that really has none."], "caution": "Some of these results are doubtful; see the notes after them.", "structure": {"cell": {"a": 5.368, "b": 5.578, "c": 9.321, "beta": 125.13}, "sites": [["Ca", "4e", 0.2342, 0.0614, 0.7487], ["Zn", "2a", 0, 0, 0], ["Rh", "2d", 0.5, 0, 0.5], ["O", "4e", 0.1618, 0.1919, 0.4534], ["O", "4e", 0.2613, 0.7124, 0.4489], ["O", "4e", 0.3515, 0.0286, 0.2568]], "relaxed_in": "r²SCAN", "starting_structure": "a calculated one from the Alexandria database"}, "values": {"gap_slope_with_pressure_meV_per_GPa": -5.2, "gap_slope_with_log_volume_eV": 0.79, "least_direct_gap_slope_with_log_volume_eV": 0.79, "log_moment_slope_with_log_volume": 0.2, "hydrostatic_bulk_modulus_GPa": 151}, "ground_state": {"method": "r²SCAN", "program": "dft", "energy_above_hull_meV_per_atom": 44, "band_gap_eV": 0.48, "magnetic_order": "antiferromagnetic"}, "notes_on_the_results": {"notes": ["With 2% less and more volume (steps of 0.02 in ln V), and the shape and atoms relaxed, in the same magnetic order, the pressure changes by +3.15 and −2.87 GPa, which is a bulk modulus of 151 GPa. Each 1% of volume changes a by 0.37%, b by 0.33% and c by 0.34%, and the angles too.", "The r²SCAN gap changes by −16 meV when squeezed and by +15 meV when stretched, so dE/d ln V is 0.79 eV and dE/dP is −5.2 meV per GPa.", "The gap stays direct, so the least direct gap has nearly the same slope.", "The integral of the spin density's size, which is 0.28 μB per atom, changes by −0.42% when squeezed and by +0.40% when stretched, so d ln m/d ln V is 0.20.", "A slope of under 1 eV in the volume is within the method's error, so even its sign is unsure.", "The remaining notes are on the crystal's structure and ground state.", "Without a U, the gap in r²SCAN of a compound with moments on an open d shell can be several times too narrow.", "The ground state leaves out spin–orbit coupling, which is strong on Rh, and can change or remove the moments, and with them the order and any gap."]}, "run_times": {"this_property": ["r²SCAN relaxation in a fixed cell, 9 runs (40 atoms, 90 k-points, spin-polarised): from 88 s (1 step) to 3.1 min (5 steps) on 16 vCPUs (Intel Xeon), summing to 20 min.", "r²SCAN single point with band energies, 3 runs (40 atoms, 90 k-points, spin-polarised): from 96 s (bands at 44 k-points) to 2.1 min (bands at 45 k-points) on 16 vCPUs (Intel Xeon), summing to 5.5 min.", "Together these used 6.7 vCPU-hours."]}}